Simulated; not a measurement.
{"formula": "CuMnO2", "space_group": "C2/m", "property": "relaxed structure and ground state", "method": {"name": "r²SCAN", "program": "dft", "in_general": "The crystal is relaxed with density functional theory in a plane-wave PAW code, using r²SCAN, a meta-GGA functional, with spin. DFT starts from a learned potential's guess (PET-MAD or PET-OMat) where that lies near the starting structure, and from the starting structure too where the guess goes far. A few collinear magnetic orders are tried wherever a moment survives, and the relaxation keeps the starting symmetry unless such an order lowers it. All this is at 0 K, for perfectly ordered crystals, without zero-point energy, spin–orbit coupling, a Hubbard U or long-range dispersion forces.", "caveats": ["r²SCAN binds monovalent Cu in oxides too weakly against divalent Cu and the metal, by about 0.1 eV for each Cu atom in our test against measurement. So it makes Cu₂O unstable against CuO and Cu, though the real one is stable."]}, "notes": ["r²SCAN binds monovalent Cu in oxides too weakly against divalent Cu and the metal, by about 0.1 eV for each Cu atom in our test against measurement. So it makes Cu₂O unstable against CuO and Cu, though the real one is stable."], "structure": {"cell": {"a": 5.595, "b": 2.872, "c": 5.872, "beta": 103.89}, "sites": [["Cu", "2a", 0, 0, 0], ["Mn", "2d", 0, 0.5, 0.5], ["O", "4i", 0.0924, 0, 0.32]], "relaxed_in": "r²SCAN", "starting_structure": "a calculated one from the Materials Project", "before_relaxation": {"space_group": "C2/m", "cell": {"a": 5.575, "b": 2.893, "c": 5.875, "beta": 103.97}, "sites": [["Cu", "2a", 0, 0, 0], ["Mn", "2d", 0, 0.5, 0.5], ["O", "4i", 0.095, 0, 0.32]]}}, "values": {"volume_Å3_per_atom": 11.45, "density_g_per_cm3": 5.46, "formation_energy_eV_per_atom": -1.519, "cohesive_energy_eV_per_atom": 4.72, "band_gap_eV": 0.9, "least_direct_gap_eV": 1.12, "magnetic_order": "antiferromagnetic", "net_spin_moment_μB_per_formula_unit": 0.0, "largest_atomic_spin_moment_μB": 3.26}, "notes_on_the_results": {"notes": ["Relaxed CuMnO₂: space group C2/m, 4 atoms in the primitive cell, 11.45 Å³ per atom, 5.46 g/cm³", "Neighbours: Cu has 2 O at 1.83 Å (180° apart) and 2 Cu at 2.87 Å. Mn has 6 O (4 at 1.93 and 2 at 2.27 Å) [MnO₆ octahedron, uneven bonds, angles 83 to 97°]. O has 1 Cu at 1.83 Å and 3 Mn (2 at 1.93 and 1 at 2.27 Å). The shortest Mn–Mn distance is 2.87 Å and Cu–Mn 3.27 Å.", "Formation energy: −1.519 eV per atom, from fcc Cu (space group Fm-3m), antiferromagnetic δ-Mn (space group Im-3m, lower in r²SCAN than its usual form) and O₂ molecules.", "Magnetism: antiferromagnetic, with no net moment. Spins are opposed in all of the Mn–Mn pairs at 2.87 Å and in half at 3.14 Å. The spins form alternating (110) layers, 2.5 Å apart. The moments within atomic spheres, whose radii are about 0.4 of each atom's shortest bond and so grow with it, are Mn ±3.26, O ±0.04 μB.", "This is the lowest state found from nine collinear starts. On the structure relaxed from parallel spins, rougher runs with fewer k-points give the states these energies in meV per Mn, by the share of Mn–Mn pairs that are opposed: this order (all at 2.89 Å, half at 3.15 Å, all at 5.60 Å and none at 5.86 Å), −46; all at 2.89 Å, half at 3.15 Å, all at 5.60 Å and all at 5.86 Å, −46; all at 2.89 Å, half at 3.15 Å, none at 5.60 Å and none at 5.86 Å, −44; all at 2.89 Å, half at 3.15 Å, none at 5.60 Å and all at 5.86 Å, −43; parallel, 0. With each relaxed and with the full k-points, this state lies 49 meV per Mn below parallel spins. The list leaves out further states, from −3.4 up.", "This order strains the crystal by up to 0.3%, which is averaged out in the structure above.", "Band gap (r²SCAN): 0.90 eV, indirect. The least direct gap is 1.12 eV. That is in the zone of the magnetic cell, which is twice as large as the crystal's primitive cell and folds its bands."]}, "run_times": {"this_calculation": ["r²SCAN single point, 16 runs (spin-polarised): from 5 s (8 atoms, 144 k-points, light settings) to 43 s (4 atoms, 960 k-points) on 4 vCPUs, summing to 2.8 min.", "r²SCAN single point, 2 runs (spin-polarised): 4 s (16 atoms, 100 k-points, light settings) and 13 s (8 atoms, 420 k-points) on 16 vCPUs (AMD EPYC).", "r²SCAN relaxation (4 atoms, 384 k-points, spin-polarised, 6 steps): 34 s on 4 vCPUs (AMD EPYC).", "r²SCAN relaxation (8 atoms, 216 k-points, spin-polarised, 7 steps): 45 s on 16 vCPUs (Intel Xeon).", "r²SCAN single point with band energies, 3 runs (8 atoms, 420 k-points, spin-polarised): from 11 s (bands at 30 k-points) to 61 s (bands at 730 k-points) on 16 vCPUs, summing to 84 s.", "Together these used 52 vCPU-minutes."]}}